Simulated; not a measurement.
{"formula": "La2RuZnC", "space_group": "P4/mmm", "property": "Mössbauer parameters", "of": {"nucleus": "99Ru"}, "method": {"name": "r²SCAN", "program": "dft", "known_error": "In our tests its isomer shifts missed 11 measured ones by 0.06 mm/s on average, of a range of 1.9."}, "notes": ["The parameters are for atoms at rest. Velocities are for the γ ray of 89.4 keV. The coupling is eQVzz, for the excited level's tabulated quadrupole moment Q of +231 mb (Stone, IAEA, INDC(NDS)-0833, 2021).", "The isomer shift is against Ru metal, from the density at the nucleus by a straight line that is fitted to the measured shifts of 11 sites. Four of those are complex ions, which we calculated in salts of our own choice. We haven't compared this nucleus's calculated couplings with measured ones."], "structure": {"cell": {"a": 5.336, "c": 3.895}, "sites": [["La", "2e", 0, 0.5, 0.5], ["Ru", "1a", 0, 0, 0], ["Zn", "1c", 0.5, 0.5, 0], ["C", "1b", 0, 0, 0.5]], "relaxed_in": "r²SCAN", "starting_structure": "a calculated one from the Alexandria database"}, "values": {"sites": {"Ru": {"isomer_shift_mm_per_s": -0.01, "quadrupole_coupling_mm_per_s": -2.14, "Vzz_1e21_V_per_m2": -27.6, "asymmetry": 0, "Vzz_axis": "along c (towards a neighbouring C)"}}}, "ground_state": {"method": "r²SCAN", "program": "dft", "energy_above_hull_meV_per_atom": 65, "magnetic_order": "none"}, "notes_on_the_results": {"notes": ["By Löwdin's projections, Ru's d orbitals hold 7.17 electrons, and dxy + dx²−y² − (dxz + dyz)/2 − dz² is +0.60, with z along the axis of Vzz. These counts move charge from anions to cations, so they compare only between sites with like neighbours, and to about 0.03 electron. A positive imbalance makes Vzz more positive, but uneven p orbitals, which aren't counted, often outweigh it."]}, "run_times": {"this_property": ["r²SCAN single point with electric field gradients, 2 runs (5 atoms): 15 s (1,584 k-points) and 33 s (3,388 k-points) on 4 vCPUs (AMD EPYC).", "r²SCAN single point (5 atoms, 784 k-points): 12 s on 4 vCPUs (AMD EPYC).", "Together these used 4.0 vCPU-minutes."]}}